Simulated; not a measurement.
{"formula": "Cs2K2IrO6", "space_group": "C2/m", "property": "orbital make-up of the electronic states", "method": {"name": "r²SCAN, with Löwdin's projections of the states", "program": "our DFT code", "known_error": "In our tests on 61 crystals, our DFT code and VASP agreed within 0.05 eV on a centre and 1 point on a share nine times in ten, but another choice of orbitals often changes a share by 10 to 60% of itself, and typically moves a centre by 0.1 eV, or by 0.3 for an early metal's d and 0.7 for a metal's p."}, "notes": ["Our DFT code projects the states on free atoms' orbitals, made orthogonal by Löwdin's method, and our own script averages over energy, so counts and shares are approximate.", "A shell's centre is the mean energy of the middle 80% of its filled states, over all its element's atoms, and its marks are the means around their 10% and 90% points. Its count includes its share of the bonds, so a formally empty shell has one too.", "What a shell has below the lowest energy that is counted, as in the 2s bands of N, O and F, is left out, so its count can be short.", "Energies are from the valence-band top, and states are counted down to −12 eV, or −17 for Cs 5p and K 3p. A shell may have gaps between its marks, so its centre is a mean and needn't be a level. Weight in a distant band can pull a mark far out, and the centre too.", "The shares of the highest filled and the lowest empty state are means over any states that are degenerate with them. Those within 0.3 eV can differ, since a flatter band nearby can outweigh that state.", "The rest of the states lies in shells that aren't named, such as most elements' outer s, or in no orbital, as between the atoms. Most metals' empty p shells aren't projected on, so their neighbours' counts and shares take in part of that weight.", "The empty d shell of Cs isn't projected on, so the other atoms' shares take in part of that weight.", "These states are calculated without spin–orbit coupling, which would split Cs 5p and Ir 5d.", "The remaining notes are on the crystal's structure and ground state.", "The magnetic orders were compared without spin–orbit coupling, which is strong on Ir, and can change which is lowest.", "r²SCAN can choose the wrong magnetic order, or give one to a crystal that really has none."], "caution": "The crystal's structure or ground state is in some doubt; see the notes after the results.", "values": {"filled_shells": {"Cs 5p": {"electrons_per_atom": 5.9, "centre_eV": -8.25, "lower_mark_eV": -9.0, "upper_mark_eV": -7.1}, "K 3p": {"electrons_per_atom": 5.9, "centre_eV": -12.77, "lower_mark_eV": -12.9, "upper_mark_eV": -12.6}, "Ir 5d": {"electrons_per_atom": 5.7, "centre_eV": -6.17, "lower_mark_eV": -6.8, "upper_mark_eV": -4.1}, "O 2p": {"electrons_per_atom": 4.9, "centre_eV": -2.47, "lower_mark_eV": -6.0, "upper_mark_eV": -1.0}}, "shares_within_0.3_eV_of_the_valence_band_top_percent": {"O 2p": 62, "Ir 5d": 32, "the rest": 6}, "shares_within_0.3_eV_of_the_conduction_band_bottom_percent": {"O 2p": 60, "Ir 5d": 34, "the rest": 6}, "shares_of_the_highest_filled_state_percent": {"O 2p": 63, "Ir 5d": 32, "the rest": 5}, "shares_of_the_lowest_empty_state_percent": {"O 2p": 58, "Ir 5d": 35, "the rest": 7}}, "structure": {"cell": {"a": 6.585, "b": 10.599, "c": 6.755, "beta": 107.66}, "sites": [["Cs", "4g", 0, 0.1791, 0], ["K", "4h", 0, 0.3441, 0.5], ["Ir", "2c", 0, 0, 0.5], ["O", "4i", 0.1735, 0, 0.3265], ["O", "8j", 0.1736, 0.126, 0.666]], "relaxed_in": "r²SCAN", "starting_structure": "a calculated one from the Alexandria database"}, "ground_state": {"method": "r²SCAN", "program": "our DFT code", "energy_above_hull_meV_per_atom": 82, "magnetic_order": "antiferromagnetic", "kind_of_order_is_decided_in_this_method": false}, "notes_on_the_results": {"notes": ["The highest energy at which Cs 5p holds most of the states is −7.49 eV, and the next band begins 0.75 eV above that. The highest energy at which K 3p holds most of the states is −12.49 eV, and the next band begins 3.20 eV above that.", "The remaining notes are on the crystal's structure and ground state.", "The magnetic order is undecided, since the lowest states are too close to rank with confidence.", "Without a U, the gap in r²SCAN of a compound with moments on an open d shell can be several times too narrow."]}, "run_times": {"this_property": ["Our DFT code, r²SCAN single point with density of states (22 atoms, 108 k-points, 500-point k-mesh for the density of states, spin-polarised): 3.3 min on 16 vCPUs (Intel Xeon)."]}}